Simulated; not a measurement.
{"series": "the reactions of one O vacancy (at O160, a vacancy of O) in a stack of amorphous HfO₂ on monolayer WS₂, by the reagent", "what_changes": "the reagent", "about": "These values are gathered from the members' own records, and the series may have further members that aren't given here. A pair of members is compared in the methods that have both. The methods disagree on it if two put it in opposite orders, each by more than any stated margin, and it's otherwise too close to tell if one is within that margin. Signs are counted likewise. A percentage is null where the mean size is within the margin. Agreement between methods doesn't show that they're right.", "quantities": [{"quantity": "the barrier from the start, in eV", "methods_and_checks": ["Plane-wave PAW DFT, with waves that fade out about a cutoff of 510 eV and end at 561, the one k-point (¼, ¼, ¼) and 0.01 eV of Gaussian smearing. A learned potential proposed each route, and r²SCAN and HSE06 each relaxed its ends and its elastic band, unless a member's note says otherwise. The other hybrids are single points on HSE06's path, and the other functionals on r²SCAN's. Each member has its own lowest route, so the partner atoms can differ, as well as what the series changes. A route has a start and an end. Each is this route's own local minimum, with the reactants or the products side by side, and their lowest form can lie well under it. In this stack r²SCAN has rVV10 and HSE06 has D3(BJ), and the others have no dispersion. Against 10 measured activation energies of H₂'s reaction with dangling bonds and of the H's loss, with zero-point terms, HSE06 was 0.35 eV off on average (16% of their size). That missed our marks, but beat predicting no change between like cases. The others' mean misses were: HISS 0.36 eV (17%), r²SCAN 0.39 eV (18%). At the Si and Ge of a channel, its barriers counted from H₂ in the gas were on average 0.33 eV too low (21%), and its energies to free an H atom 0.48 eV too high (18%). Some of the measured barriers count from H₂ dissolved in the oxide, which could move that first error by 0.1 eV (6%) either way. Those are all in Si, SiGe, SiC or SiO₂, and no other material's, passivant's or step's energy was checked."], "members": [{"member": "H that leaves", "note": "The step is H in the O vacancy → the vacancy + H on a nearby anion, in a cell of charge +1. The two paths differ in whether Hf52–O143 changes, so some of the functionals' spread may come from that.", "HSE06": 2.9, "HISS": 3.1, "r²SCAN": 2.84}, {"member": "a proton that strips its H", "note": "The step is H in the O vacancy + H on a nearby anion → the vacancy + H₂, in a cell of charge +2. In HSE06 and r²SCAN an atom over 5 Å away moves by over 0.4 Å between the ends, so the energies may include a change in the stack itself. In r²SCAN another route's start, with the reactants placed otherwise, lies 0.52 eV under this one's, so the barrier from there is that much higher. The two paths differ in whether Hf52–O143 changes, so some of the functionals' spread may come from that.", "HSE06": 1.18, "HISS": 1.25, "r²SCAN": 1.06}], "agreement": {"margin": 0.05, "all methods": {"on_each_member's_sign": {"agree": 2, "disagree": 0}, "on_each_pair's_order": {"agree": 1, "disagree": 0}}, "HISS against HSE06": {"on_each_member's_sign": {"agree": 2, "disagree": 0}, "on_each_pair's_order": {"agree": 1, "disagree": 0}, "mean_difference": 0.135, "mean_absolute_difference_as_percent_of_the_mean_size": 6.6, "mean_absolute_difference_in_changes_between_members_as_percent_of_their_mean_size": 7.6}, "r²SCAN against HSE06": {"on_each_member's_sign": {"agree": 2, "disagree": 0}, "on_each_pair's_order": {"agree": 1, "disagree": 0}, "mean_difference": -0.09, "mean_absolute_difference_as_percent_of_the_mean_size": 4.4, "mean_absolute_difference_in_changes_between_members_as_percent_of_their_mean_size": 3.5}}}, {"quantity": "the reverse barrier, in eV", "methods_and_checks": ["Plane-wave PAW DFT, with waves that fade out about a cutoff of 510 eV and end at 561, the one k-point (¼, ¼, ¼) and 0.01 eV of Gaussian smearing. A learned potential proposed each route, and r²SCAN and HSE06 each relaxed its ends and its elastic band, unless a member's note says otherwise. The other hybrids are single points on HSE06's path, and the other functionals on r²SCAN's. Each member has its own lowest route, so the partner atoms can differ, as well as what the series changes. A route has a start and an end. Each is this route's own local minimum, with the reactants or the products side by side, and their lowest form can lie well under it. In this stack r²SCAN has rVV10 and HSE06 has D3(BJ), and the others have no dispersion. Against 10 measured activation energies of H₂'s reaction with dangling bonds and of the H's loss, with zero-point terms, HSE06 was 0.35 eV off on average (16% of their size). That missed our marks, but beat predicting no change between like cases. The others' mean misses were: HISS 0.36 eV (17%), r²SCAN 0.39 eV (18%). At the Si and Ge of a channel, its barriers counted from H₂ in the gas were on average 0.33 eV too low (21%), and its energies to free an H atom 0.48 eV too high (18%). Some of the measured barriers count from H₂ dissolved in the oxide, which could move that first error by 0.1 eV (6%) either way. Those are all in Si, SiGe, SiC or SiO₂, and no other material's, passivant's or step's energy was checked."], "members": [{"member": "H that leaves", "note": "The step is H in the O vacancy → the vacancy + H on a nearby anion, in a cell of charge +1. The two paths differ in whether Hf52–O143 changes, so some of the functionals' spread may come from that.", "HSE06": 0.65, "HISS": 0.69, "r²SCAN": 0.7}, {"member": "a proton that strips its H", "note": "The step is H in the O vacancy + H on a nearby anion → the vacancy + H₂, in a cell of charge +2. In HSE06 and r²SCAN an atom over 5 Å away moves by over 0.4 Å between the ends, so the energies may include a change in the stack itself. In r²SCAN another route's start, with the reactants placed otherwise, lies 0.52 eV under this one's, so the barrier from there is that much higher. The two paths differ in whether Hf52–O143 changes, so some of the functionals' spread may come from that.", "HSE06": 1.24, "HISS": 1.27, "r²SCAN": 1.13}], "agreement": {"margin": 0.05, "all methods": {"on_each_member's_sign": {"agree": 2, "disagree": 0}, "on_each_pair's_order": {"agree": 1, "disagree": 0}}, "HISS against HSE06": {"on_each_member's_sign": {"agree": 2, "disagree": 0}, "on_each_pair's_order": {"agree": 1, "disagree": 0}, "mean_difference": 0.035, "mean_absolute_difference_as_percent_of_the_mean_size": 3.7, "mean_absolute_difference_in_changes_between_members_as_percent_of_their_mean_size": 1.7}, "r²SCAN against HSE06": {"on_each_member's_sign": {"agree": 2, "disagree": 0}, "on_each_pair's_order": {"agree": 1, "disagree": 0}, "mean_difference": -0.03, "mean_absolute_difference_as_percent_of_the_mean_size": 8.5, "mean_absolute_difference_in_changes_between_members_as_percent_of_their_mean_size": 27.1}}}, {"quantity": "the reaction energy, in eV", "methods_and_checks": ["Plane-wave PAW DFT, with waves that fade out about a cutoff of 510 eV and end at 561, the one k-point (¼, ¼, ¼) and 0.01 eV of Gaussian smearing. A learned potential proposed each route, and r²SCAN and HSE06 each relaxed its ends and its elastic band, unless a member's note says otherwise. The other hybrids are single points on HSE06's path, and the other functionals on r²SCAN's. Each member has its own lowest route, so the partner atoms can differ, as well as what the series changes. A route has a start and an end. Each is this route's own local minimum, with the reactants or the products side by side, and their lowest form can lie well under it. In this stack r²SCAN has rVV10 and HSE06 has D3(BJ), and the others have no dispersion. Against 10 measured activation energies of H₂'s reaction with dangling bonds and of the H's loss, with zero-point terms, HSE06 was 0.35 eV off on average (16% of their size). That missed our marks, but beat predicting no change between like cases. The others' mean misses were: HISS 0.36 eV (17%), r²SCAN 0.39 eV (18%). At the Si and Ge of a channel, its barriers counted from H₂ in the gas were on average 0.33 eV too low (21%), and its energies to free an H atom 0.48 eV too high (18%). Some of the measured barriers count from H₂ dissolved in the oxide, which could move that first error by 0.1 eV (6%) either way. Those are all in Si, SiGe, SiC or SiO₂, and no other material's, passivant's or step's energy was checked."], "members": [{"member": "H that leaves", "note": "The step is H in the O vacancy → the vacancy + H on a nearby anion, in a cell of charge +1. The two paths differ in whether Hf52–O143 changes, so some of the functionals' spread may come from that.", "HSE06": 2.25, "HISS": 2.41, "r²SCAN": 2.14}, {"member": "a proton that strips its H", "note": "The step is H in the O vacancy + H on a nearby anion → the vacancy + H₂, in a cell of charge +2. In HSE06 and r²SCAN an atom over 5 Å away moves by over 0.4 Å between the ends, so the energies may include a change in the stack itself. In r²SCAN another route's start, with the reactants placed otherwise, lies 0.52 eV under this one's, so the barrier from there is that much higher. The two paths differ in whether Hf52–O143 changes, so some of the functionals' spread may come from that.", "HSE06": -0.06, "HISS": -0.02, "r²SCAN": -0.07}], "agreement": {"margin": 0.05, "all methods": {"on_each_member's_sign": {"agree": 1, "disagree": 0, "too_close_to_tell": 1}, "on_each_pair's_order": {"agree": 1, "disagree": 0}}, "HISS against HSE06": {"on_each_member's_sign": {"agree": 1, "disagree": 0, "too_close_to_tell": 1}, "on_each_pair's_order": {"agree": 1, "disagree": 0}, "mean_difference": 0.1, "mean_absolute_difference_as_percent_of_the_mean_size": 8.7, "mean_absolute_difference_in_changes_between_members_as_percent_of_their_mean_size": 5.2}, "r²SCAN against HSE06": {"on_each_member's_sign": {"agree": 2, "disagree": 0}, "on_each_pair's_order": {"agree": 1, "disagree": 0}, "mean_difference": -0.06, "mean_absolute_difference_as_percent_of_the_mean_size": 5.2, "mean_absolute_difference_in_changes_between_members_as_percent_of_their_mean_size": 4.3}}}]}